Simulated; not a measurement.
{"material": "amorphous Tb₀.₈Si₀.₂O₁.₆ on SiGe", "family": "amorphous insulators on silicon, germanium and other cubic channels", "design": {"channel": "SiGe", "host": "Tb", "guest": "Si", "share": 0.2, "nitrogen": 0}, "what": "band alignment of amorphous Tb₀.₈Si₀.₂O₁.₆ and SiGe(001), as the mean of 10 stacks", "method": "A stack is periodic, with two abrupt interfaces on SiGe(001), and has no native oxide, interlayer, hydrogen or fixed charge. The insulator has just enough extra anions to take the electrons of the faces' cut bonds. The channel is an unstrained, ordered cell of eight atoms, and not a random alloy. The insulator was melted and quenched between the faces by the learned potential PET-MAD, with every mass set to 25 u, under restraints that keep the channel whole, its back bonds free of anions, the anions apart and the film unpolarised. Then r²SCAN relaxed it for up to about eight steps at one k-point, with the channel's inner planes held, and lined up the two sides by the potentials at their atoms. The insulator's edges are medians over 6 cells of the glass alone, which PET-MAD quenched and r²SCAN relaxed. They are from PBE0 with 1/ε∞ of exact exchange, in one snapshot of PET-MAD's zero-point and 300 K vibrations. The channel's edges are HSE06's at r²SCAN's lattice, with the valence edge raised as spin–orbit coupling raises r²SCAN's. The code is our DFT code, but for the channel's lattice and spin–orbit shift and the glass's ε∞, which are VASP's. The optical permittivity is from r²SCAN in VASP.", "check_against_measurements": {"summary": "This method failed its check, against internal photoemission from one group on 12 channels and photoemission from seven groups on silicon. Between channels, a change in the insulator's conduction edge over the channel's valence edge was 0.68 eV off (root mean square), where 0.5 was allowed and predicting no change gives 0.70. A change of insulator was 0.69 eV off for electrons, against 0.64, and 0.87 for holes, against 0.92. Without silica, both were about twice as far off as predicting no change. Against internal photoemission, the conduction edges of insulators other than silica lay 0.5 eV too low on silicon, on average, and 0.5 eV too high on germanium. Barriers for holes were 0.7 eV too high on average, and Al₂O₃'s and HfO₂'s on silicon 0.9 to 2.3 eV too high. Nine of the alloy channels weren't compared, SiGe among them. The channel's gap, which the barrier for electrons subtracts, is unchecked, as are the density, the permittivity and the bonds.", "properties": {}}, "known_limit": "Where our DFT code holds a lanthanide's 4f shell in the core, it uses pslibrary's PAW files with an added f projector. That projector was set by agreement with VASP, so a repeat in VASP isn't wholly independent.", "caveats": ["The potential feels no long-range field, and it sets where the ions near the interface end up, and so the interface's dipole. Melting eight pairs again in r²SCAN moved their mean barriers by up to 0.7 eV, and the standard errors leave that out.", "A stack has a gap if r²SCAN gives it over 0.3 eV at its one k-point. The others are averaged in, and the mean is unsound if they are the majority.", "The learned potential treated Tb as Y. DFT has Tb with its 4f shell in the core, so the edges leave out any 4f levels.", "By our own rule, a cell is partly crystallised if its cations' strongest Bragg peak is over half a perfect crystal's. Glassy ones have 0.15 to 0.4 of it, and some lie between.", "The hybrid's gaps of these glasses can miss those of real films by about 2 eV either way. Silica's is 9.9 eV against a measured 8.9 (Afanas'ev and Stesmans, 2000)."], "percent_of_stacks_with_a_gap": 90.0, "channel_gap_ev": 0.881, "values": {"electron_barrier_ev": 2.383, "hole_barrier_ev": 2.779, "insulator_gap_ev": 6.042, "density_g_cm3": 6.935, "optical_permittivity": 3.522}, "standard_errors_of_sampling": {"electron_barrier_ev": 0.124, "hole_barrier_ev": 0.129, "insulator_gap_ev": 0.153, "density_g_cm3": 0.023, "optical_permittivity": 0.02}, "standard_deviation_between_stacks_ev": 0.309, "with_the_glass_edges_from": {"r2scan": {"electron_barrier_ev": 1.693, "hole_barrier_ev": 1.676}, "hse06": {"electron_barrier_ev": 2.031, "hole_barrier_ev": 2.351}, "dielectric_dependent_pbe0_at_rest": {"electron_barrier_ev": 2.477, "hole_barrier_ev": 2.946}}, "partly_crystallised_but_counted_with_the_rest": {"stacks": "0 of 10", "cells_of_the_glass": "0 of 6"}, "definitions": "The barrier for holes is the channel's valence edge less the insulator's, and that for electrons is the insulator's conduction edge less the channel's. By our own rule, the glass's valence edge passes over one filled level for every 20 anions, which in oxides usually puts it 0.2 to 0.7 eV under the highest, and with nitrogen can put it further. Its conduction edge passes over up to as many empty levels that are spread over fewer than ten atoms.", "run_times": ["r²SCAN and HSE06 on the channel's crystal in our DFT code (8 atoms): 40 s on 16 vCPUs (AMD EPYC).", "melt, quench and vibrations of the glass with PET-MAD, 6 runs (104 atoms): 1,886 to 2,023 s each on 4 vCPUs (AMD EPYC).", "r²SCAN relaxation of the glass in our DFT code, 6 runs (104 atoms): 145 to 637 s each on 16 vCPUs (AMD EPYC, Intel Xeon).", "levels of the glass in our DFT code, once with HSE06 and twice with dielectric-dependent PBE0, 6 runs (104 atoms): 287 to 531 s each on 16 vCPUs (Intel Xeon).", "melt and quench of the insulator on the channel with PET-MAD, 10 runs (221 atoms): 1,000 to 1,328 s each on 16 vCPUs (AMD EPYC).", "r²SCAN relaxation of the stack in our DFT code, 10 runs (221 atoms): 140 to 437 s each on 16 vCPUs (AMD EPYC, Intel Xeon)."]}